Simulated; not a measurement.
{"formula": "Ga6Al7", "space_group": "C2/m", "property": "orbital make-up of the electronic states", "method": {"name": "r²SCAN, with Löwdin's projections of the states", "program": "our DFT code", "known_error": "In our tests on 61 crystals, our DFT code and VASP agreed within 0.05 eV on a centre and 1 point on a share nine times in ten, but another choice of orbitals often changes a share by 10 to 60% of itself, and typically moves a centre by 0.1 eV, or by 0.3 for an early metal's d and 0.7 for a metal's p."}, "notes": ["Our DFT code projects the states on free atoms' orbitals, made orthogonal by Löwdin's method, and our own script averages over energy, so counts and shares are approximate.", "A shell's centre is the mean energy of the middle 80% of its filled states, over all its element's atoms, and its marks are the means around their 10% and 90% points. Its count includes its share of the bonds, so a formally empty shell has one too.", "Energies are from the Fermi level, and states are counted down to −17 eV. A shell may have gaps between its marks, so its centre is a mean and needn't be a level. Weight in a distant band can pull a mark far out, and the centre too.", "Densities of states are of both spins, and are converged to about 5%, except beside narrow peaks and in dips. Those at the Fermi level are averaged over about 0.1 eV, so beside a steep edge they take in its tail.", "The rest of the states lies in shells that aren't named, such as most elements' outer s, or in no orbital, as between the atoms."], "structure": {"cell": {"a": 9.503, "b": 5.391, "c": 9.656, "beta": 112.63}, "sites": [["Ga", "4i", 0.1432, 0, 0.4968], ["Ga", "4i", 0.3639, 0, 0.0253], ["Ga", "4i", 0.4393, 0, 0.3469], ["Al", "2a", 0, 0, 0], ["Al", "4i", 0.108, 0, 0.7735], ["Al", "8j", 0.156, 0.2512, 0.2584]], "relaxed_in": "r²SCAN", "starting_structure": "a calculated one from the Alexandria database"}, "values": {"filled_shells": {"Ga 4s": {"electrons_per_atom": 1.2, "centre_eV": -5.21, "lower_mark_eV": -9.7, "upper_mark_eV": -1.1}, "Ga 4p": {"electrons_per_atom": 1.9, "centre_eV": -3.89, "lower_mark_eV": -9.0, "upper_mark_eV": -0.6}, "Al 3p": {"electrons_per_atom": 2.0, "centre_eV": -4.7, "lower_mark_eV": -9.2, "upper_mark_eV": -0.9}}, "states_at_the_fermi_level_per_eV_per_atom": 0.39, "mean_states_per_eV_per_atom_in_ranges_from_the_fermi_level": {"−1.5 to 0 eV": 0.37, "−0.3 to 0 eV": 0.39, "0 to 0.3 eV": 0.38, "0 to 1.5 eV": 0.39}, "shares_at_the_fermi_level_percent": {"Ga 4p": 36, "Al 3p": 32, "Ga 4s": 13, "the rest": 18}, "states_at_the_fermi_level_per_eV_per_atom_of_its_element": {"Ga 4s": 0.11, "Ga 4p": 0.3, "Al 3p": 0.23}}, "ground_state": {"method": "r²SCAN", "program": "our DFT code", "energy_above_hull_meV_per_atom": 143, "magnetic_order": "none"}, "notes_on_the_results": {"notes": ["Within 1.5 eV of the Fermi level the density of states, per eV and atom and averaged over about 0.1 eV, is highest (0.43) at +1.35 eV. Within 1.5 eV of the Fermi level it is lowest (0.34) at −0.75 eV."]}, "run_times": {"this_property": ["Our DFT code, r²SCAN single point with density of states (13 atoms, 8×8×8 k-mesh, 15×15×15 k-mesh for the density of states): 75 s on 16 vCPUs (AMD EPYC)."]}}